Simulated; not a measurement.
{"formula": "V4MnRu5", "space_group": "P4/mmm", "property": "orbital make-up of the electronic states", "method": {"name": "r²SCAN, with Löwdin's projections of the states", "program": "our DFT code", "known_error": "In our tests on 61 crystals, our DFT code and VASP agreed within 0.05 eV on a centre and 1 point on a share nine times in ten, but another choice of orbitals often changes a share by 10 to 60% of itself, and typically moves a centre by 0.1 eV, or by 0.3 for an early metal's d and 0.7 for a metal's p."}, "notes": ["Our DFT code projects the states on free atoms' orbitals, made orthogonal by Löwdin's method, and our own script averages over energy, so counts and shares are approximate.", "A shell's centre is the mean energy of the middle 80% of its filled states, over all its element's atoms, and its marks are the means around their 10% and 90% points. Its count includes its share of the bonds, so a formally empty shell has one too.", "Energies are from the Fermi level, and states are counted down to −12 eV, or −17 for V 3d. A shell may have gaps between its marks, so its centre is a mean and needn't be a level. Weight in a distant band can pull a mark far out, and the centre too.", "Densities of states are of both spins, and are converged to about 5%, except beside narrow peaks and in dips. Those at the Fermi level are averaged over about 0.1 eV, so beside a steep edge they take in its tail.", "The rest of the states lies in shells that aren't named, such as most elements' outer s, or in no orbital, as between the atoms. Most metals' empty p shells aren't projected on, so their neighbours' counts and shares take in part of that weight.", "The remaining notes are on the crystal's structure and ground state.", "r²SCAN can give a metal moments that are too large, or that the real one lacks, and can choose the wrong order."], "structure": {"cell": {"a": 2.998, "c": 15.02}, "sites": [["V", "2g", 0, 0, 0.1968], ["V", "2g", 0, 0, 0.3994], ["Mn", "1a", 0, 0, 0], ["Ru", "1d", 0.5, 0.5, 0.5], ["Ru", "2h", 0.5, 0.5, 0.1079], ["Ru", "2h", 0.5, 0.5, 0.3028]], "relaxed_in": "r²SCAN", "starting_structure": "a calculated one from the Alexandria database"}, "values": {"filled_shells": {"V 3d": {"electrons_per_atom": 3.8, "centre_eV": -2.87, "lower_mark_eV": -5.0, "upper_mark_eV": -0.5}, "Mn 3d": {"electrons_per_atom": 5.5, "centre_eV": -2.93, "lower_mark_eV": -4.9, "upper_mark_eV": -1.1}, "Ru 4d": {"electrons_per_atom": 7.3, "centre_eV": -3.44, "lower_mark_eV": -5.2, "upper_mark_eV": -1.5}}, "states_at_the_fermi_level_per_eV_per_atom": 0.77, "mean_states_per_eV_per_atom_in_ranges_from_the_fermi_level": {"−1.5 to 0 eV": 0.62, "−0.3 to 0 eV": 0.63, "0 to 0.3 eV": 1.1, "0 to 1.5 eV": 1.65}, "shares_at_the_fermi_level_percent": {"V 3d": 61, "Ru 4d": 30, "Mn 3d": 3, "the rest": 6}, "states_at_the_fermi_level_per_eV_per_atom_of_its_element": {"V 3d": 1.17, "Mn 3d": 0.19, "Ru 4d": 0.47}}, "ground_state": {"method": "r²SCAN", "program": "our DFT code", "energy_above_hull_meV_per_atom": 13, "magnetic_order": "ferromagnetic"}, "notes_on_the_results": {"notes": ["Within 1.5 eV of the Fermi level the density of states, per eV and atom and averaged over about 0.1 eV, is highest (2.14) at +0.70 eV. Within 1.5 eV of the Fermi level it is lowest (0.42) at −0.50 eV."]}, "run_times": {"this_property": ["Our DFT code, r²SCAN single point with density of states (10 atoms, 432 k-points, 2,420-point k-mesh for the density of states, spin-polarised): 46 s on 16 vCPUs (AMD EPYC)."]}}